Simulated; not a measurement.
{"formula": "NbNiPd", "space_group": "Pmmn", "property": "electric field gradients and quadrupole couplings", "method": {"name": "r²SCAN", "program": "our DFT code", "known_error": "In our tests on 74 crystals, 83 quadrupole couplings of various elements lay typically 10% from the measured ones, and within 25% four times in five, though small ones can be far off."}, "notes": ["The gradients are for atoms at rest. Vzz is the tensor's principal value of largest size. A coupling is the size of eQVzz/h, for the isotope's tabulated quadrupole moment Q (Stone, IAEA, INDC(NDS)-0833, 2021).", "The gradient at Pd is what is left of large parts that cancel. In our repeats of gradients over 0.3 × 10²¹ V/m² that passed our other checks, our DFT code's and VASP's sizes differed by over a quarter at 3 of 36 sites of Pd and 12 of 55 of Pt.", "The gradient at Ni is less sure than the known error says. In our repeats of gradients over 0.3 × 10²¹ V/m² that passed our other checks, our DFT code's and VASP's sizes differed by over a quarter at 17 of 48 sites of Ni and 12 of 44 of Ir, against 4% of all others."], "caution": "Some of these results are doubtful; see the notes after them.", "values": {"sites": {"Nb": {"Vzz_1e21_V_per_m2": -4.0, "asymmetry": 0.73, "Vzz_axis": "along b", "isotope": "93Nb", "quadrupole_coupling_size_MHz": 31.0, "highest_NQR_line_MHz": 4.93}, "Ni": {"Vzz_1e21_V_per_m2": 2.3, "asymmetry": 0.63, "isotope": "61Ni", "quadrupole_coupling_size_MHz": 9.0, "highest_NQR_line_MHz": 4.79}, "Pd": {"Vzz_1e21_V_per_m2": 7.15, "asymmetry": 0.13, "isotope": "105Pd", "quadrupole_coupling_size_MHz": 114, "highest_NQR_line_MHz": 34.1}}}, "structure": {"origin_choice": 2, "cell": {"a": 2.802, "b": 3.726, "c": 8.207}, "sites": [["Nb", "2a", 0.25, 0.25, 0.2312], ["Ni", "2a", 0.25, 0.25, 0.9288], ["Pd", "2a", 0.25, 0.25, 0.5941]], "relaxed_in": "r²SCAN", "starting_structure": "a calculated one from the Alexandria database"}, "ground_state": {"method": "r²SCAN", "program": "our DFT code", "energy_above_hull_meV_per_atom": 43, "magnetic_order": "none"}, "notes_on_the_results": {"notes": ["By Löwdin's projections, Nb's d orbitals hold 4.34 electrons, and dxy + dx²−y² − (dxz + dyz)/2 − dz² is +0.07, with z along the axis of Vzz. These counts move charge from anions to cations, so they compare only between sites with like neighbours, and to about 0.03 electron. A positive imbalance makes Vzz more positive, but uneven p orbitals, which aren't counted, often outweigh it.", "At Ni and Pd, a coarser mesh of k-points may change the gradient by up to a quarter, or by 0.04 × 10²¹ V/m² where it is small."]}, "run_times": {"this_property": ["Our DFT code, r²SCAN single point with electric field gradients (6 atoms, 4,410 k-points): 13 s on 16 vCPUs (AMD EPYC).", "Our DFT code, r²SCAN single point with electric field gradients (6 atoms, 2,184 k-points): 46 s on 4 vCPUs (Intel Xeon).", "Our DFT code, r²SCAN single point (6 atoms, 990 k-points): 18 s on 4 vCPUs (AMD EPYC).", "Together these used 7.7 vCPU-minutes."]}}